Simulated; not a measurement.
{"formula": "SrTeSe2", "space_group": "Pm", "property": "Raman spectrum", "method": {"name": "harmonic modes at Γ, from force constants by displacements in r²SCAN+rVV10, and Born charges and Raman tensors by perturbation theory in r²SCAN, with Placzek's formula for a powder's areas at 532 nm and 300 K, off resonance", "program": "The DFT code, with our own scripts for the modes, their symmetries and their areas", "known_error": "In our tests on 40 insulators, half of 110 measured Raman lines were met within 1.4%, and nine in ten within 7%; the line of largest area was the one that is measured strongest in 8 of 10 crystals (whose spectra we took from memory), and no efficiency was set against a measured one."}, "notes": ["Strongest means of largest area. Widths aren't calculated, and a narrow line may stand taller.", "Only a few kinds of bond are examined in naming a mode's motion, so it may also stretch others.", "Polar modes are given at their transverse frequencies, with only the Raman area that is scattered within about 15 cm⁻¹ of those. Their longitudinal and oblique waves scatter at other frequencies, and are left out of the lines, the total and the shares.", "Stability away from Γ wasn't calculated.", "The values leave out spin–orbit coupling.", "The remaining notes are on the crystal's structure and ground state.", "Without spin–orbit coupling, a narrow gap in r²SCAN+rVV10 of a compound of Sb, Te, Hg or Tl can be too wide as well as too narrow.", "With spin–orbit coupling a gap in r²SCAN+rVV10 is usually too narrow, so it needn't be nearer the real one than the gap without."], "caution": "Some of these results are doubtful; see the notes after them.", "structure": {"cell": {"a": 4.434, "b": 7.746, "c": 7.077, "beta": 92.34}, "sites": [["Sr", "1a", 0, 0, 0], ["Sr", "1b", 0.0126, 0.5, 0.3013], ["Te", "1a", 0.2559, 0, 0.4734], ["Te", "1b", 0.3258, 0.5, 0.8731], ["Se", "2c", -0.0094, 0.25, 0.6492], ["Se", "2c", 0.5133, 0.2546, 0.1405]], "relaxed_in": "r²SCAN+rVV10", "starting_structure": "a calculated one from the Alexandria database"}, "values": {"lines_allowed_by_symmetry": 21, "strongest_line_cm-1": 89, "strongest_line_percent_of_area": 18, "strongest_line_efficiency_1e-9_per_cm_per_sr": 57000, "total_efficiency_1e-9_per_cm_per_sr": 320000, "lines": [{"frequency_cm-1": 41, "symmetry": "A′", "area_percent_of_strongest": null, "kinetic_energy_and_motion": "Se 49%, Te 30%, Sr 22%"}, {"frequency_cm-1": 58, "symmetry": "A″", "area_percent_of_strongest": 10, "kinetic_energy_and_motion": "Se 48%, Sr 29%, Te 23%"}, {"frequency_cm-1": 64, "symmetry": "A′", "area_percent_of_strongest": 3, "kinetic_energy_and_motion": "Te 76%"}, {"frequency_cm-1": 71, "symmetry": "A″", "area_percent_of_strongest": 31, "kinetic_energy_and_motion": "Te 47%, Se 44%"}, {"frequency_cm-1": 74, "symmetry": "A′", "area_percent_of_strongest": 40, "kinetic_energy_and_motion": "Te 56%, Sr 26%, Se 18%"}, {"frequency_cm-1": 89, "symmetry": "A″", "area_percent_of_strongest": 100, "kinetic_energy_and_motion": "Se 57%, Te 27%, Sr 17%; stretches Te–Se"}, {"frequency_cm-1": 90, "symmetry": "A′", "area_percent_of_strongest": 42, "kinetic_energy_and_motion": "Te 46%, Sr 42%"}, {"frequency_cm-1": 102, "symmetry": "A′", "area_percent_of_strongest": 10, "kinetic_energy_and_motion": "Sr 82%"}, {"frequency_cm-1": 106, "symmetry": "A′", "area_percent_of_strongest": 68, "kinetic_energy_and_motion": "Se 43%, Sr 40%, Te 17%; stretches Te–Se"}, {"frequency_cm-1": 107, "symmetry": "A″", "area_percent_of_strongest": 18, "kinetic_energy_and_motion": "Se 89%"}, {"frequency_cm-1": 121, "symmetry": "A″", "area_percent_of_strongest": 20, "kinetic_energy_and_motion": "Se 98%"}, {"frequency_cm-1": 127, "symmetry": "A″", "area_percent_of_strongest": 27, "kinetic_energy_and_motion": "Se 90%"}, {"frequency_cm-1": 133, "symmetry": "A′", "area_percent_of_strongest": 9, "kinetic_energy_and_motion": "Se 71%, Te 19%; stretches Te–Se"}, {"frequency_cm-1": 140, "symmetry": "A′", "area_percent_of_strongest": 35, "kinetic_energy_and_motion": "Sr 41%, Te 32%, Se 27%"}, {"frequency_cm-1": 144, "symmetry": "A″", "area_percent_of_strongest": 13, "kinetic_energy_and_motion": "Sr 67%, Se 18%, Te 15%"}, {"frequency_cm-1": 150, "symmetry": "A′", "area_percent_of_strongest": 8, "kinetic_energy_and_motion": "Se 70%, Sr 26%"}, {"frequency_cm-1": 156, "symmetry": "A″", "area_percent_of_strongest": 9, "kinetic_energy_and_motion": "Se 55%, Sr 40%"}, {"frequency_cm-1": 158, "symmetry": "A′", "area_percent_of_strongest": 10, "kinetic_energy_and_motion": "Se 81%"}, {"frequency_cm-1": 163, "symmetry": "A′", "area_percent_of_strongest": 44, "kinetic_energy_and_motion": "Se 60%, Sr 35%"}, {"frequency_cm-1": 191, "symmetry": "A″", "area_percent_of_strongest": 31, "kinetic_energy_and_motion": "Se 59%, Te 38%; stretches Te–Se"}, {"frequency_cm-1": 200, "symmetry": "A′", "area_percent_of_strongest": 30, "kinetic_energy_and_motion": "Se 64%, Te 34%; stretches Te–Se"}], "optical_modes_by_where_symmetry_allows_them": {"Raman and infrared": "12A′ + 9A″"}, "mean_electronic_permittivity": 11.31}, "ground_state": {"method": "r²SCAN+rVV10", "program": "dft", "energy_above_hull_meV_per_atom": 56, "magnetic_order": "none"}, "notes_on_the_results": {"notes": ["Its lines under 50 cm⁻¹ aren't counted among the strongest, in the shares or in the efficiencies. They lie close to the laser's own line, and their areas go nearly as the inverse square of an unsure frequency. As calculated, and in percent of the strongest line above 50 cm⁻¹, the area is 448 at 41 cm⁻¹.", "The line at 106 cm⁻¹ is 68% as strong as the strongest, so the calculation's error could make them change places.", "A spectrum might not resolve the strongest and the line at 90.4 cm⁻¹. As one line, they would have an efficiency of 80477 × 10⁻⁹ per cm and steradian, but only vibrations that symmetry makes equal count as one line here.", "In the vibration at 89 cm⁻¹, with the largest move of an atom taken as 0.1 Å, the first-order changes of length include −0.13 to +0.13 Å for Te–Se (2.61 to 2.88 Å long, and changing most at 2.88) and −0.11 to +0.11 Å for Sr–Se (3.10 to 3.17 Å long, and changing most at 3.17).", "For the three strongest lines above 50 cm⁻¹, the sites with at least 15% of the kinetic energy are: Se2 (35%), Te2 (25%) and Se1 (22%) in the A″ line at 89 cm⁻¹; Se2 (33%) and Sr2 (26%) in the A′ line at 106 cm⁻¹; Se1 (31%), Se2 (29%) and Sr2 (28%) in the A′ line at 163 cm⁻¹. An element's sites are numbered in the structure's order.", "With a least direct gap of only 0.81 eV in r²SCAN+rVV10, the Raman strengths are rough, and in our test a gap of 1.2 eV gave ZnO the wrong strongest line. They grow fast as a gap narrows, so any error in the gap shows in them, and a laser of 2.33 eV that is near the real gap, or above it, gives other strengths, by resonance."]}, "run_times": {"this_property": ["r²SCAN+rVV10 finite-difference Γ-point phonons with their ground state (8 atoms, 90 k-points): 2.2 min on 16 vCPUs (Intel Xeon).", "r²SCAN DFPT permittivity and Born charges with their ground state (8 atoms, 90 k-points, 420-point k-mesh for the density and further k-points of its own for the field's response): 77 s on 16 vCPUs (AMD EPYC).", "r²SCAN DFPT Raman tensors and χ⁽²⁾ with their ground state (8 atoms, 60 k-points, 672-point k-mesh for the density and further k-points of its own for the field's response): 28 min on 16 vCPUs (Intel Xeon).", "Together these used 8.4 vCPU-hours."]}}